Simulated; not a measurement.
{"formula": "C4H8O8V", "space_group": "Aea2", "property": "orbital make-up of the electronic states", "method": {"name": "r²SCAN+U+rVV10 (U = 1 eV on V), with Löwdin's projections of the states", "program": "our DFT code", "known_error": "In our tests on eleven compounds of Cr to Ni, VASP's U, which acts on other orbitals than our DFT code's, gave the d states 1 to 9 points more of the valence edge, in one made the lowest empty state another band's, and moved the d states' centre up by up to 0.4 eV and the anion's p down by up to 0.6 in the five where those were compared, while another choice of orbitals often changes a share by 10 to 60% of itself."}, "notes": ["Our DFT code projects the states on free atoms' orbitals, made orthogonal by Löwdin's method, and our own script averages over energy, so counts and shares are approximate.", "A shell's centre is the mean energy of the middle 80% of its filled states, over all its element's atoms, and its marks are the means around their 10% and 90% points. Its count includes its share of the bonds, so a formally empty shell has one too.", "What a shell has below the lowest energy that is counted, as in the 2s bands of N, O and F, is left out, so its count can be short.", "Energies are from the valence-band top, and states are counted down to −12 eV. A shell may have gaps between its marks, so its centre is a mean and needn't be a level. Weight in a distant band can pull a mark far out, and the centre too.", "The U lowers the filled states of the shell that it acts on and raises the empty ones, so these figures depend on its size.", "The shares of the highest filled and the lowest empty state are means over any states that are degenerate with them. Those within 0.3 eV can differ, since a flatter band nearby can outweigh that state.", "The rest of the states lies in shells that aren't named, such as most elements' outer s, or in no orbital, as between the atoms. Most metals' empty p shells aren't projected on, so their neighbours' counts and shares take in part of that weight.", "The remaining notes are on the crystal's structure and ground state.", "r²SCAN+U+rVV10 can choose the wrong magnetic order, or give one to a crystal that really has none.", "A U can give moments to a compound with one d electron that really has none, as it does the metal SrVO₃, and VO₂, whose ions really pair."], "caution": "The crystal's structure or ground state is in some doubt; see the notes after the results.", "values": {"filled_shells": {"V 3d": {"electrons_per_atom": 3.0, "centre_eV": -2.86, "lower_mark_eV": -6.4, "upper_mark_eV": 0.0}, "H 1s": {"electrons_per_atom": 0.5, "centre_eV": -6.84, "lower_mark_eV": -9.5, "upper_mark_eV": -2.8}, "C 2p": {"electrons_per_atom": 2.2, "centre_eV": -6.56, "lower_mark_eV": -8.9, "upper_mark_eV": -3.0}, "O 2p": {"electrons_per_atom": 4.7, "centre_eV": -4.48, "lower_mark_eV": -8.6, "upper_mark_eV": -2.0}}, "shares_within_0.3_eV_of_the_valence_band_top_percent": {"V 3d": 78, "O 2p": 19, "C 2p": 2, "the rest": 1}, "shares_within_0.3_eV_of_the_conduction_band_bottom_percent": {"V 3d": 67, "O 2p": 28, "H 1s": 2, "C 2p": 1, "the rest": 2}, "shares_of_the_highest_filled_state_percent": {"V 3d": 76, "O 2p": 21, "C 2p": 2, "the rest": 1}, "shares_of_the_lowest_empty_state_percent": {"V 3d": 67, "O 2p": 27, "H 1s": 2, "C 2p": 1, "the rest": 2}, "other_spins_edge_below_the_valence_band_top_eV": 1.6, "other_spins_edge_above_the_conduction_band_bottom_eV": 0.71, "top_and_bottom_have_opposite_spins": false}, "structure": {"cell": {"a": 8.628, "b": 10.851, "c": 8.475}, "sites": [["V", "4a", 0, 0, -0.0052], ["H", "8b", 0.0142, 0.1523, 0.4019], ["H", "8b", 0.1588, 0.4368, 0.9187], ["H", "8b", 0.2254, 0.15, 0.1075], ["H", "8b", 0.2081, 0.1592, 0.9199], ["C", "8b", 0.0716, 0.4022, 0.8367], ["C", "8b", 0.1457, 0.3233, 0.7109], ["O", "4a", 0, 0, 0.2528], ["O", "4a", 0, 0, 0.8073], ["O", "8b", 0.1231, 0.3526, 0.5673], ["O", "8b", 0.1985, 0.1017, 0.0105], ["O", "8b", 0.2253, 0.2328, 0.7522]], "relaxed_in": "r²SCAN+U+rVV10 (U = 1 eV on V)", "starting_structure": "a measured one from the Crystallography Open Database"}, "ground_state": {"method": "r²SCAN+U+rVV10", "program": "our DFT code", "energy_above_hull_meV_per_atom": 124, "magnetic_order": "ferromagnetic", "kind_of_order_is_decided_in_this_method": false}, "notes_on_the_results": {"notes": ["The remaining notes are on the crystal's structure and ground state.", "The magnetic order is undecided, since the lowest states are too close to rank with confidence.", "The electrons with a U may settle in several states, and this is the lowest that a search found in this cell."]}, "run_times": {"this_property": ["Our DFT code, r²SCAN+U+rVV10 single point with density of states (42 atoms, 48 k-points, 567-point k-mesh for the density of states, spin-polarised): 5.4 min on 16 vCPUs (Intel Xeon)."]}}